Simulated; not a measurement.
{"formula": "K2InPuBr6", "space_group": "P2_1/c", "property": "electric field gradients and quadrupole couplings", "method": {"name": "r²SCAN+U (U = 1 eV on Pu)", "program": "dft", "known_error": "In our tests on 74 crystals, none a known magnet or with a U, 83 quadrupole couplings lay typically 10% from the measured ones, but small ones can be far off, and in four salts with nearly degenerate d orbitals Fe's Mössbauer splittings were mostly 1.6 to 3 times too large."}, "notes": ["The gradients are for atoms at rest. Vzz is the tensor's principal value of largest size. A coupling is the size of eQVzz/h, for the isotope's tabulated quadrupole moment Q (Stone, IAEA, INDC(NDS)-0833, 2021). A site's number counts its element's sites in the structure's order.", "Spin–orbit coupling is left out, which can move the gradients at and beside In and Pu. In our tests it moved some heavy elements' by next to nothing, and Bi's in Bi₂Se₃ by over half.", "The gradients are those of the magnetic state, whose order, uneven filling of the orbitals or slight distortion can give a site a gradient or an asymmetry that the structure's symmetry forbids. Where it makes a site's atoms differ, the largest is given. An NQR line leaves out the hyperfine field of that order, which would split it.", "The remaining notes are on the crystal's structure and ground state.", "r²SCAN+U can choose the wrong magnetic order, or give one to a crystal that really has none."], "caution": "Some of these results are doubtful; see the notes after them.", "structure": {"cell": {"a": 7.76, "b": 8.506, "c": 13.262, "beta": 122.26}, "sites": [["K", "4e", 0.2024, 0.09, 0.7408], ["In", "2a", 0, 0, 0], ["Pu", "2d", 0.5, 0, 0.5], ["Br", "4e", 0.1366, 0.1733, 0.4411], ["Br", "4e", 0.2613, 0.7143, 0.4211], ["Br", "4e", 0.4088, 0.0617, 0.263]], "relaxed_in": "r²SCAN+U (U = 1 eV on Pu)", "starting_structure": "a calculated one from the Alexandria database"}, "values": {"sites": {"K": {"Vzz_1e21_V_per_m2": 0.91, "asymmetry": 0.8, "isotope": "39K", "quadrupole_coupling_size_MHz": 1.33, "highest_NQR_line_MHz": 0.731}, "In": {"Vzz_1e21_V_per_m2": -1.4, "asymmetry": 0.36, "isotope": "115In", "quadrupole_coupling_size_MHz": 26.2, "highest_NQR_line_MHz": 4.31}, "Pu": {"Vzz_1e21_V_per_m2": null}, "Br1": {"Vzz_1e21_V_per_m2": 7.02, "asymmetry": 0.25, "Vzz_axis": "at 21° to its shortest bond (to Pu)", "isotope": "79Br", "quadrupole_coupling_size_MHz": 52.4, "highest_NQR_line_MHz": 26.5}, "Br2": {"Vzz_1e21_V_per_m2": 10.6, "asymmetry": 0.17, "Vzz_axis": "towards a neighbouring Pu", "isotope": "79Br", "quadrupole_coupling_size_MHz": 78.8, "highest_NQR_line_MHz": 39.6}, "Br3": {"Vzz_1e21_V_per_m2": 8.42, "asymmetry": 0.51, "Vzz_axis": "at 14° to its shortest bond (to Pu)", "isotope": "79Br", "quadrupole_coupling_size_MHz": 62.8, "highest_NQR_line_MHz": 32.8}}}, "ground_state": {"method": "r²SCAN+U", "program": "dft", "energy_above_hull_meV_per_atom": 32, "magnetic_order": "ferromagnetic", "kind_of_order_is_decided_in_this_method": false}, "notes_on_the_results": {"notes": ["In 10²¹ V/m², Vzz comes out as −5.52 (asymmetry 0.83) at Pu. That isn't given as a value, since the f shell may be partly filled, and this calculation can't be relied on for which of its orbitals are filled.", "By Löwdin's projections, Br1's p orbital along the axis of Vzz holds 1.75 electrons, and the two across it 1.86 each on average; Br2's p orbital along the axis of Vzz holds 1.74 electrons, and the two across it 1.87 each on average; Br3's p orbital along the axis of Vzz holds 1.75 electrons, and the two across it 1.86 each on average. These counts move charge from anions to cations, so they compare only between sites with like neighbours, and to about 0.03 electron. In our tests an imbalance of under 0.2 electron followed the gradient poorly.", "Where the asymmetry is near 1, Vzz's sign and axis say little.", "The remaining notes are on the crystal's structure and ground state.", "The ground state's moments on plutonium are the spins alone, without the orbital moments that spin–orbit coupling brings. The real moments on plutonium, and their order, may be quite different, or they may vanish.", "The magnetic order is undecided, since the lowest states are too close to rank with confidence. The spins lie 7.8 Å or more apart and hardly couple, so they would be paramagnetic at all but the lowest temperatures.", "The gap depends on the order: in r²SCAN+U and on the same k-points, another state, with opposed spins and no net moment, has a gap that is 0.16 eV wider.", "The electrons with a U may settle in several states, and this is the lowest that a search found in this cell."]}, "run_times": {"this_property": ["r²SCAN+U single point with electric field gradients (20 atoms, 64 k-points, spin-polarised): 2.4 min on 16 vCPUs (Intel Xeon).", "r²SCAN+U single point (20 atoms, 64 k-points, spin-polarised): 1.9 min on 16 vCPUs (Intel Xeon).", "Together these used 69 vCPU-minutes."]}}